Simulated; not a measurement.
{"material": "YPd₃ on Si(001)", "family": "metallic compounds on silicon and germanium", "design": {"semiconductor": "Si", "face": "(001)", "contact": "YPd3"}, "name": "YPd₃ on Si(001)", "semiconductor": "Si", "semiconductor_face": "(001)", "contact": "YPd3", "contact_structure": "relaxed from COD 1522384", "contact_space_group": "Pm-3m", "spin": "none, so any magnetic order is left out", "terminating_element": null, "segregated_element": null, "method": "Periodic cells of alternating semiconductor and contact, each with two interfaces and its own orientation of the contact, which takes the strain. The learned potential PET-MAD chose each cell's endings and arrangement. Our DFT code then relaxed all but the semiconductor's middle in r²SCAN (PAW, 480 eV). A barrier joins r²SCAN's Fermi level to the bulk's HSE06 band edges through the electrostatic potential in that middle, with spin–orbit coupling in the valence edge. It and the interface energy are means of the cell's two interfaces. The interface energy is against the bulk semiconductor and the strained contact, whose strain energy is the learned potential's, at the chemical potentials given, and against the pure element for any added atoms. A relaxation has settled once its forces are under 0.12 eV/Å and the next step promises under 0.03 eV, or once they are under 0.35 eV/Å and two steps have gained under 0.03 eV.", "check_against_measurements": {"summary": "This method failed its comparison with measurements on such contacts. Against published barriers of 12 compound contacts on Si and Ge, half of them sputtered nitrides and most with one reading, it was 0.30 eV off (root mean square). The difference between two contacts was 0.36 eV off, which is worse than the 0.26 eV of predicting none, and had the right sign in only 7 of 18 pairs that differ by 0.2 eV or more. Three of the nitrides, including the worst miss, had an amorphous layer at the interface, which the calculation lacks, but it fails without them too. SiGe and interface energies are unchecked. So these values are this method's, and aren't known to be a real contact's.", "properties": {}}, "notes": ["every interface is clean and at 0 K; the search lets the outer 3 to 4 Å of each crystal mix, which for a reactive metal can take up most or all of the contact, as that may be only 11 Å thick", "the search is short and can miss the lowest arrangement, and the barriers have no image lowering or band bending", "the k-mesh is shifted to leave out the zone's centre, so states at a band's very edge aren't sampled; a negative barrier means that the Fermi level lies in the band, and its size is rough", "VASP supplied the band edges' small steps from the k-mesh to the true extrema, and the spin–orbit shift"], "caution": "Some of these results are doubtful; see the notes after them.", "electron_barrier_eV": 0.55, "hole_barrier_eV": 0.57, "hse06_band_gap_eV": 1.12, "interface_energy_J_per_m2": -0.05, "values_are": "means over the cells", "cells_without_a_result": 0, "barrier_standard_error_eV": 0.08, "barrier_standard_error_is": "from the 0.14 eV by which such a contact's cells usually scatter", "chemical_potentials_against_the_elements_eV": {"Si": 0.0, "Y": -1.81, "Pd": -0.6}, "cells": [{"contact_face": "(100)", "contact_strains_percent": [5.0, 5.0], "area_angstrom2": 74.0, "formula": "Pd46Si94Y13", "electron_barrier_eV": 0.57, "hole_barrier_eV": 0.55, "interface_energy_J_per_m2": -0.21, "rough_electron_barriers_at_the_semiconductors_upper_and_lower_faces_from_the_field_in_its_middle_eV": [0.76, 0.39], "k_mesh": [4, 4, 1], "largest_force_eV_per_angstrom": 0.093, "relaxation_settled": true, "thickest_mixed_layer_angstrom": 2.6, "contact_atoms": 59, "contact_atoms_over_3.6_angstrom_from_the_semiconductors": 25, "structure_from_the_learned_potential": {"lattice_angstrom": [[3.846, 7.693, 0.0], [-7.693, 3.846, 0.0], [-2.15, 3.366, 38.701]], "species": ["Pd", "Pd", "Pd", "Pd", "Y", "Y", "Y", "Y", "Si", "Si", "Si", "Si", "Si", "Pd", "Pd", "Pd", "Pd", "Pd", "Pd", "Pd", "Pd", "Y", "Pd", "Si", "Si", "Si", "Si", "Si", "Si", "Si", "Si", "Si", "Si", "Si", "Si", "Si", "Si", "Si", "Si", "Si", "Si", "Si", "Si", "Si", "Si", "Si", "Si", "Si", "Si", "Si", "Si", "Si", "Si", "Si", "Si", "Si", "Si", "Si", "Si", "Si", "Si", "Si", "Si", "Si", "Si", "Si", "Si", "Si", "Si", "Si", "Si", "Si", "Si", "Si", "Si", "Si", "Si", "Si", "Si", "Si", "Si", "Si", "Si", "Si", "Si", "Si", "Si", "Si", "Si", "Si", "Si", "Si", "Si", "Si", "Si", "Si", "Si", "Si", "Si", "Si", "Si", "Si", "Si", "Si", "Si", "Si", "Pd", "Si", "Pd", "Si", "Pd", "Pd", "Pd", "Pd", "Si", "Si", "Si", "Pd", "Si", "Pd", "Pd", "Y", "Y", "Y", "Y", "Pd", "Pd", "Pd", "Pd", "Pd", "Pd", "Pd", "Pd", "Pd", "Pd", "Pd", "Pd", "Y", "Pd", "Y", "Pd", "Y", "Pd", "Y", "Pd", "Pd", "Pd", "Pd", "Pd", "Pd", "Pd", "Pd", "Pd"], "cartesian_positions_angstrom": [[-4.196, 9.113, -15.541], [-2.245, 3.318, -15.152], [-0.376, 7.318, -15.075], [-6.088, 5.249, -15.044], [-1.351, 10.036, -14.943], [0.602, 4.366, -14.96], [-3.085, 6.283, -14.884], [2.561, 8.042, -14.876], [-4.746, 9.216, -13.298], [-5.404, 6.404, -13.037], [-1.802, 3.903, -12.98], [-6.369, 4.113, -12.856], [-1.225, 7.773, -12.832], [-3.132, 1.642, -12.812], [0.832, 6.467, -12.728], [-0.113, 2.223, -12.648], [-4.049, 4.482, -12.233], [-3.622, 7.621, -11.885], [-1.832, 9.844, -11.598], [3.244, 7.272, -11.647], [-1.575, 5.777, -11.418], [1.136, 4.185, -10.904], [-1.973, 3.158, -10.713], [0.289, 6.875, -10.364], [-3.871, 5.858, -10.256], [0.11, 9.221, -10.213], [-0.16, 1.478, -10.248], [-3.8, 9.346, -10.163], [-1.883, 5.773, -8.962], [-5.853, 5.726, -8.95], [-1.85, 9.59, -8.884], [1.967, 5.894, -8.813], [-1.892, 1.874, -8.661], [1.858, 3.842, -7.547], [-5.747, 3.84, -7.531], [-1.916, 7.664, -7.533], [-1.894, 3.899, -7.491], [1.948, 7.682, -7.341], [-0.037, 7.679, -6.1], [-3.836, 3.862, -6.139], [-3.862, 7.689, -6.176], [-7.626, 3.846, -6.093], [-0.004, 3.852, -6.113], [0.0, 9.616, -4.76], [-3.846, 5.77, -4.76], [-3.846, 9.616, -4.76], [0.0, 1.923, -4.76], [0.0, 5.77, -4.76], [1.923, 5.77, -3.4], [-1.923, 1.923, -3.4], [-1.923, 5.77, -3.4], [-1.923, 9.616, -3.4], [-5.77, 5.77, -3.4], [1.923, 7.693, -2.04], [-1.923, 3.846, -2.04], [-1.923, 7.693, -2.04], [-5.77, 3.846, -2.04], [-5.77, 7.693, -2.04], [-3.846, 7.693, -0.68], [-7.693, 3.846, -0.68], [0.0, 3.846, -0.68], [0.0, 7.693, -0.68], [-3.846, 3.846, -0.68], [-3.846, 9.616, 0.68], [0.0, 1.923, 0.68], [0.0, 5.77, 0.68], [0.0, 9.616, 0.68], [-3.846, 5.77, 0.68], [-1.923, 5.77, 2.04], [-1.923, 9.616, 2.04], [-5.77, 5.77, 2.04], [1.923, 5.77, 2.04], [-1.923, 1.923, 2.04], [-1.923, 7.693, 3.4], [-5.77, 3.846, 3.4], [-5.77, 7.693, 3.4], [1.923, 7.693, 3.4], [-1.923, 3.846, 3.4], [0.0, 3.846, 4.76], [0.0, 7.693, 4.76], [-3.846, 3.846, 4.76], [-3.846, 7.693, 4.76], [-3.846, 11.539, 4.76], [-0.001, 5.766, 6.124], [0.008, 9.616, 6.126], [-3.853, 5.762, 6.119], [-3.858, 9.622, 6.126], [0.002, 1.925, 6.129], [-1.925, 9.62, 7.468], [-1.931, 5.708, 7.476], [-5.767, 5.787, 7.494], [1.911, 5.797, 7.504], [-1.916, 1.911, 7.508], [-1.947, 7.654, 8.767], [-5.784, 3.851, 8.848], [1.913, 3.873, 8.855], [-1.925, 3.805, 8.904], [1.955, 7.706, 8.907], [-0.061, 7.688, 10.171], [-3.823, 7.807, 10.185], [-3.876, 3.796, 10.239], [0.012, 3.798, 10.259], [-3.813, 11.484, 10.283], [-4.096, 5.83, 11.457], [-0.725, 9.496, 11.533], [0.119, 5.76, 11.541], [-3.207, 9.611, 11.584], [0.26, 1.89, 11.637], [-1.868, 7.127, 12.28], [2.328, 5.685, 12.488], [-3.607, 3.549, 12.861], [3.294, 7.793, 13.251], [-5.707, 5.402, 13.252], [-0.94, 2.871, 13.528], [-5.919, 3.009, 13.712], [-2.788, 1.409, 13.646], [-1.372, 5.194, 13.753], [0.561, 6.798, 13.839], [-3.578, 6.352, 13.848], [1.445, 4.103, 13.989], [-3.532, 8.764, 14.126], [-3.449, 3.863, 15.793], [-1.478, 7.686, 15.851], [0.4, 1.814, 15.887], [2.322, 5.874, 16.01], [-0.53, 4.803, 15.97], [-4.446, 6.734, 16.005], [1.336, 8.663, 15.981], [-2.452, 10.559, 16.08], [-5.347, 4.811, 17.843], [-2.481, 5.765, 17.819], [-1.525, 2.862, 17.81], [1.351, 3.817, 17.838], [-3.439, 8.607, 17.852], [-0.516, 9.598, 17.858], [0.378, 6.751, 17.886], [3.258, 7.732, 17.922], [-3.43, 3.849, 19.784], [-4.393, 6.724, 19.82], [0.433, 1.955, 19.812], [-0.567, 4.79, 19.741], [-1.534, 7.665, 19.817], [-2.478, 10.561, 19.724], [2.309, 5.708, 19.807], [1.35, 8.648, 19.903], [-5.352, 4.794, 21.75], [-2.474, 5.723, 21.775], [-1.468, 2.986, 21.724], [1.37, 3.837, 21.803], [-3.441, 8.674, 21.772], [-0.698, 9.691, 21.717], [0.353, 6.572, 21.745], [3.381, 7.63, 21.668]]}, "structure_relaxed_in_r2scan": {"lattice_angstrom": [[3.846, 7.693, 0.0], [-7.693, 3.846, 0.0], [-2.16, 3.36, 38.667]], "species": ["Pd", "Pd", "Pd", "Pd", "Y", "Y", "Y", "Y", "Si", "Si", "Si", "Si", "Si", "Pd", "Pd", "Pd", "Pd", "Pd", "Pd", "Pd", "Pd", "Y", "Pd", "Si", "Si", "Si", "Si", "Si", "Si", "Si", "Si", "Si", "Si", "Si", "Si", "Si", "Si", "Si", "Si", "Si", "Si", "Si", "Si", "Si", "Si", "Si", "Si", "Si", "Si", "Si", "Si", "Si", "Si", "Si", "Si", "Si", "Si", "Si", "Si", "Si", "Si", "Si", "Si", "Si", "Si", "Si", "Si", "Si", "Si", "Si", "Si", "Si", "Si", "Si", "Si", "Si", "Si", "Si", "Si", "Si", "Si", "Si", "Si", "Si", "Si", "Si", "Si", "Si", "Si", "Si", "Si", "Si", "Si", "Si", "Si", "Si", "Si", "Si", "Si", "Si", "Si", "Si", "Si", "Si", "Si", "Si", "Pd", "Si", "Pd", "Si", "Pd", "Pd", "Pd", "Pd", "Si", "Si", "Si", "Pd", "Si", "Pd", "Pd", "Y", "Y", "Y", "Y", "Pd", "Pd", "Pd", "Pd", "Pd", "Pd", "Pd", "Pd", "Pd", "Pd", "Pd", "Pd", "Y", "Pd", "Y", "Pd", "Y", "Pd", "Y", "Pd", "Pd", "Pd", "Pd", "Pd", "Pd", "Pd", "Pd", "Pd"], "cartesian_positions_angstrom": [[-4.189, 9.111, -15.544], [-2.229, 3.341, -15.165], [-0.348, 7.31, -15.045], [-6.082, 5.254, -15.012], [-1.324, 10.048, -14.928], [0.595, 4.357, -14.979], [-3.088, 6.309, -14.886], [2.574, 8.044, -14.897], [-4.816, 9.174, -13.317], [-5.409, 6.466, -13.047], [-1.825, 3.899, -12.991], [-6.33, 4.147, -12.834], [-1.212, 7.761, -12.821], [-3.106, 1.628, -12.88], [0.821, 6.449, -12.666], [-0.146, 2.204, -12.694], [-4.05, 4.523, -12.19], [-3.598, 7.672, -11.852], [-1.763, 9.845, -11.578], [3.307, 7.211, -11.694], [-1.6, 5.745, -11.419], [1.134, 4.147, -10.882], [-1.998, 3.098, -10.732], [0.228, 6.826, -10.29], [-3.862, 5.899, -10.23], [0.09, 9.177, -10.189], [-0.176, 1.424, -10.285], [-3.816, 9.372, -10.146], [-1.877, 5.806, -8.938], [-5.87, 5.712, -8.966], [-1.875, 9.596, -8.866], [1.953, 5.882, -8.793], [-1.907, 1.881, -8.676], [1.845, 3.829, -7.547], [-5.749, 3.84, -7.528], [-1.915, 7.682, -7.511], [-1.894, 3.898, -7.495], [1.946, 7.69, -7.343], [-0.033, 7.685, -6.094], [-3.835, 3.864, -6.142], [-3.869, 7.689, -6.174], [-7.631, 3.847, -6.095], [-0.009, 3.848, -6.109], [0.0, 9.616, -4.76], [-3.846, 5.77, -4.76], [-3.846, 9.616, -4.76], [0.0, 1.923, -4.76], [0.0, 5.77, -4.76], [1.923, 5.77, -3.4], [-1.923, 1.923, -3.4], [-1.923, 5.77, -3.4], [-1.923, 9.616, -3.4], [-5.77, 5.77, -3.4], [1.923, 7.693, -2.04], [-1.923, 3.846, -2.04], [-1.923, 7.693, -2.04], [-5.77, 3.846, -2.04], [-5.77, 7.693, -2.04], [-3.846, 7.693, -0.68], [-7.693, 3.846, -0.68], [0.0, 3.846, -0.68], [0.0, 7.693, -0.68], [-3.846, 3.846, -0.68], [-3.846, 9.616, 0.68], [0.0, 1.923, 0.68], [0.0, 5.77, 0.68], [0.0, 9.616, 0.68], [-3.846, 5.77, 0.68], [-1.923, 5.77, 2.04], [-1.923, 9.616, 2.04], [-5.77, 5.77, 2.04], [1.923, 5.77, 2.04], [-1.923, 1.923, 2.04], [-1.923, 7.693, 3.4], [-5.77, 3.846, 3.4], [-5.77, 7.693, 3.4], [1.923, 7.693, 3.4], [-1.923, 3.846, 3.4], [0.0, 3.846, 4.76], [0.0, 7.693, 4.76], [-3.846, 3.846, 4.76], [-3.846, 7.693, 4.76], [-3.846, 11.539, 4.76], [-0.005, 5.768, 6.121], [0.006, 9.617, 6.127], [-3.854, 5.765, 6.119], [-3.856, 9.625, 6.124], [0.006, 1.926, 6.124], [-1.927, 9.628, 7.474], [-1.933, 5.718, 7.471], [-5.768, 5.789, 7.497], [1.907, 5.801, 7.496], [-1.911, 1.919, 7.495], [-1.96, 7.662, 8.764], [-5.773, 3.865, 8.859], [1.9, 3.883, 8.851], [-1.929, 3.813, 8.891], [1.964, 7.716, 8.887], [-0.054, 7.709, 10.135], [-3.847, 7.809, 10.176], [-3.853, 3.792, 10.251], [-0.011, 3.814, 10.265], [-3.81, 11.513, 10.272], [-4.061, 5.842, 11.466], [-0.721, 9.488, 11.524], [0.08, 5.795, 11.515], [-3.222, 9.615, 11.624], [0.245, 1.905, 11.624], [-1.89, 7.132, 12.296], [2.302, 5.674, 12.486], [-3.608, 3.535, 12.84], [3.265, 7.798, 13.275], [-5.7, 5.339, 13.217], [-0.948, 2.868, 13.499], [-5.928, 2.974, 13.73], [-2.803, 1.396, 13.64], [-1.385, 5.198, 13.744], [0.569, 6.766, 13.841], [-3.59, 6.324, 13.874], [1.482, 4.055, 13.997], [-3.528, 8.755, 14.155], [-3.454, 3.835, 15.789], [-1.467, 7.678, 15.886], [0.42, 1.85, 15.894], [2.333, 5.854, 16.02], [-0.52, 4.792, 15.937], [-4.432, 6.736, 16.011], [1.358, 8.648, 15.944], [-2.434, 10.554, 16.085], [-5.333, 4.816, 17.828], [-2.477, 5.75, 17.812], [-1.517, 2.862, 17.789], [1.364, 3.825, 17.841], [-3.434, 8.6, 17.862], [-0.49, 9.579, 17.859], [0.391, 6.741, 17.886], [3.27, 7.741, 17.901], [-3.42, 3.837, 19.768], [-4.392, 6.724, 19.82], [0.434, 1.95, 19.798], [-0.565, 4.783, 19.723], [-1.525, 7.662, 19.808], [-2.463, 10.564, 19.704], [2.321, 5.735, 19.808], [1.363, 8.647, 19.89], [-5.344, 4.794, 21.733], [-2.466, 5.716, 21.743], [-1.447, 2.988, 21.715], [1.364, 3.844, 21.797], [-3.437, 8.688, 21.747], [-0.696, 9.69, 21.7], [0.346, 6.554, 21.725], [3.411, 7.639, 21.674]]}}, {"contact_face": "(110)", "contact_strains_percent": [-0.4, -6.1], "area_angstrom2": 88.8, "formula": "Pd56Si108Y16", "electron_barrier_eV": 0.58, "hole_barrier_eV": 0.54, "interface_energy_J_per_m2": 0.12, "k_mesh": [4, 2, 1], "largest_force_eV_per_angstrom": 0.063, "relaxation_settled": true, "thickest_mixed_layer_angstrom": 0.7, "contact_atoms": 72, "contact_atoms_over_3.6_angstrom_from_the_semiconductors": 40, "structure_from_the_learned_potential": {"lattice_angstrom": [[7.693, 0.0, 0.0], [0.0, 11.539, 0.0], [-0.007, 2.844, 37.802]], "species": ["Pd", "Pd", "Pd", "Pd", "Pd", "Pd", "Pd", "Pd", "Pd", "Pd", "Y", "Y", "Y", "Y", "Pd", "Pd", "Pd", "Pd", "Pd", "Pd", "Si", "Si", "Si", "Si", "Pd", "Pd", "Pd", "Pd", "Si", "Si", "Si", "Si", "Si", "Si", "Si", "Si", "Si", "Si", "Si", "Si", "Si", "Si", "Si", "Si", "Si", "Si", "Si", "Si", "Si", "Si", "Si", "Si", "Si", "Si", "Si", "Si", "Si", "Si", "Si", "Si", "Si", "Si", "Si", "Si", "Si", "Si", "Si", "Si", "Si", "Si", "Si", "Si", "Si", "Si", "Si", "Si", "Si", "Si", "Si", "Si", "Si", "Si", "Si", "Si", "Si", "Si", "Si", "Si", "Si", "Si", "Si", "Si", "Si", "Si", "Si", "Si", "Si", "Si", "Si", "Si", "Si", "Si", "Si", "Si", "Si", "Si", "Si", "Si", "Si", "Si", "Si", "Si", "Si", "Si", "Si", "Si", "Si", "Si", "Si", "Si", "Si", "Si", "Si", "Si", "Si", "Si", "Si", "Si", "Pd", "Pd", "Pd", "Pd", "Si", "Si", "Si", "Si", "Pd", "Pd", "Pd", "Pd", "Pd", "Pd", "Y", "Y", "Y", "Y", "Pd", "Pd", "Pd", "Pd", "Pd", "Pd", "Pd", "Pd", "Pd", "Pd", "Y", "Y", "Y", "Y", "Pd", "Pd", "Pd", "Pd", "Pd", "Pd", "Pd", "Pd", "Pd", "Pd", "Pd", "Pd", "Y", "Y", "Y", "Y", "Pd", "Pd", "Pd", "Pd"], "cartesian_positions_angstrom": [[5.78, 5.272, -16.002], [1.922, 5.271, -16.003], [5.778, 2.428, -16.021], [1.924, 2.427, -16.022], [5.765, 11.163, -15.823], [5.763, 8.104, -15.811], [1.936, 11.162, -15.822], [1.941, 8.104, -15.811], [7.698, 9.624, -14.447], [3.851, 9.632, -14.287], [3.85, 1.337, -14.324], [3.851, 6.371, -14.318], [7.699, 1.41, -14.254], [7.699, 6.302, -14.244], [5.906, 3.85, -13.574], [1.798, 3.85, -13.575], [5.854, 11.014, -13.007], [5.848, 8.24, -13.0], [1.844, 11.014, -13.005], [1.85, 8.24, -12.998], [3.852, 3.85, -12.266], [7.701, 3.854, -11.927], [3.85, 11.341, -11.751], [3.85, 7.898, -11.742], [2.361, 5.892, -11.566], [2.359, 1.808, -11.563], [5.344, 5.893, -11.564], [5.348, 1.806, -11.557], [7.695, 7.758, -11.574], [7.694, 11.492, -11.574], [7.698, 5.704, -10.388], [7.699, 2.004, -10.386], [0.004, 9.624, -10.154], [3.85, 9.623, -10.156], [3.852, 2.668, -9.863], [3.853, 5.032, -9.862], [5.854, 5.753, -8.866], [1.853, 1.946, -8.868], [5.852, 1.948, -8.867], [1.851, 5.751, -8.869], [5.77, 9.622, -8.822], [1.929, 9.621, -8.822], [5.768, 7.685, -7.501], [1.928, 7.683, -7.502], [5.768, 0.016, -7.5], [1.928, 0.016, -7.5], [5.832, 3.85, -7.47], [1.866, 3.848, -7.472], [3.848, 0.015, -6.128], [3.848, 3.847, -6.151], [3.848, 7.679, -6.129], [0.001, 0.011, -6.131], [0.003, 3.847, -6.07], [0.002, 7.683, -6.132], [3.846, 1.923, -4.76], [3.846, 5.77, -4.76], [3.846, 9.616, -4.76], [0.0, 1.923, -4.76], [0.0, 5.77, -4.76], [0.0, 9.616, -4.76], [5.77, 9.616, -3.4], [5.77, 1.923, -3.4], [5.77, 5.77, -3.4], [1.923, 9.616, -3.4], [1.923, 1.923, -3.4], [1.923, 5.77, -3.4], [5.77, 11.539, -2.04], [5.77, 3.846, -2.04], [5.77, 7.693, -2.04], [1.923, 11.539, -2.04], [1.923, 3.846, -2.04], [1.923, 7.693, -2.04], [0.0, 7.693, -0.68], [0.0, 0.0, -0.68], [0.0, 3.846, -0.68], [3.846, 7.693, -0.68], [3.846, 0.0, -0.68], [3.846, 3.846, -0.68], [0.0, 9.616, 0.68], [0.0, 1.923, 0.68], [0.0, 5.77, 0.68], [3.846, 9.616, 0.68], [3.846, 1.923, 0.68], [3.846, 5.77, 0.68], [1.923, 5.77, 2.04], [1.923, 9.616, 2.04], [1.923, 1.923, 2.04], [5.77, 5.77, 2.04], [5.77, 9.616, 2.04], [5.77, 1.923, 2.04], [1.923, 7.693, 3.4], [1.923, 11.539, 3.4], [1.923, 3.846, 3.4], [5.77, 7.693, 3.4], [5.77, 11.539, 3.4], [5.77, 3.846, 3.4], [3.846, 3.846, 4.76], [3.846, 7.693, 4.76], [3.846, 0.0, 4.76], [0.0, 3.846, 4.76], [0.0, 7.693, 4.76], [0.0, 0.0, 4.76], [3.845, 5.784, 6.128], [3.845, 9.615, 6.152], [3.845, 1.908, 6.128], [7.692, 5.78, 6.132], [7.69, 9.615, 6.07], [7.691, 1.911, 6.132], [1.86, 9.612, 7.471], [5.828, 9.611, 7.473], [1.925, 1.905, 7.5], [1.924, 5.779, 7.5], [5.764, 1.905, 7.5], [5.765, 5.778, 7.5], [1.924, 3.842, 8.818], [5.765, 3.841, 8.819], [1.843, 7.71, 8.868], [5.844, 7.707, 8.869], [1.842, 11.514, 8.868], [5.845, 11.513, 8.868], [3.844, 10.791, 9.861], [3.844, 8.428, 9.863], [3.844, 3.838, 10.151], [-0.001, 3.84, 10.148], [7.691, 7.763, 10.389], [7.69, 11.464, 10.388], [7.688, 5.706, 11.567], [7.689, 1.978, 11.573], [5.344, 7.564, 11.554], [5.344, 0.107, 11.553], [2.35, 0.108, 11.557], [2.351, 7.566, 11.56], [3.844, 2.114, 11.739], [3.844, 5.559, 11.74], [7.692, 9.615, 11.926], [3.845, 9.609, 12.26], [1.846, 2.448, 13.001], [1.841, 5.219, 12.996], [5.84, 2.449, 13.003], [5.845, 5.219, 12.999], [5.896, 9.613, 13.572], [1.792, 9.612, 13.573], [-0.002, 7.168, 14.234], [-0.001, 0.514, 14.249], [3.845, 0.583, 14.32], [3.844, 7.085, 14.312], [3.844, 3.835, 14.287], [7.692, 3.828, 14.443], [5.756, 2.296, 15.82], [1.93, 5.357, 15.808], [1.933, 2.296, 15.819], [5.759, 5.357, 15.809], [5.773, 8.187, 15.999], [1.915, 8.188, 15.999], [5.772, 11.034, 16.018], [1.917, 11.034, 16.018], [3.845, 9.615, 17.47], [3.844, 3.814, 17.288], [7.691, 9.618, 17.469], [7.691, 3.807, 17.329], [3.846, 0.952, 17.415], [3.845, 6.709, 17.358], [7.692, 0.961, 17.398], [7.692, 6.698, 17.342], [5.774, 8.153, 18.899], [5.759, 2.383, 18.9], [1.916, 8.153, 18.899], [1.931, 2.383, 18.9], [5.765, 11.062, 18.962], [5.766, 5.242, 18.835], [1.923, 11.062, 18.962], [1.923, 5.242, 18.835], [3.845, 6.687, 20.326], [3.845, 0.951, 20.509], [7.691, 6.685, 20.327], [7.691, 0.955, 20.468], [3.846, 9.596, 20.44], [3.845, 3.814, 20.386], [7.692, 9.608, 20.458], [7.692, 3.806, 20.402]]}, "structure_relaxed_in_r2scan": {"lattice_angstrom": [[7.693, 0.0, 0.0], [0.0, 11.539, 0.0], [-0.005, 2.851, 37.793]], "species": ["Pd", "Pd", "Pd", "Pd", "Pd", "Pd", "Pd", "Pd", "Pd", "Pd", "Y", "Y", "Y", "Y", "Pd", "Pd", "Pd", "Pd", "Pd", "Pd", "Si", "Si", "Si", "Si", "Pd", "Pd", "Pd", "Pd", "Si", "Si", "Si", "Si", "Si", "Si", "Si", "Si", "Si", "Si", "Si", "Si", "Si", "Si", "Si", "Si", "Si", "Si", "Si", "Si", "Si", "Si", "Si", "Si", "Si", "Si", "Si", "Si", "Si", "Si", "Si", "Si", "Si", "Si", "Si", "Si", "Si", "Si", "Si", "Si", "Si", "Si", "Si", "Si", "Si", "Si", "Si", "Si", "Si", "Si", "Si", "Si", "Si", "Si", "Si", "Si", "Si", "Si", "Si", "Si", "Si", "Si", "Si", "Si", "Si", "Si", "Si", "Si", "Si", "Si", "Si", "Si", "Si", "Si", "Si", "Si", "Si", "Si", "Si", "Si", "Si", "Si", "Si", "Si", "Si", "Si", "Si", "Si", "Si", "Si", "Si", "Si", "Si", "Si", "Si", "Si", "Si", "Si", "Si", "Si", "Pd", "Pd", "Pd", "Pd", "Si", "Si", "Si", "Si", "Pd", "Pd", "Pd", "Pd", "Pd", "Pd", "Y", "Y", "Y", "Y", "Pd", "Pd", "Pd", "Pd", "Pd", "Pd", "Pd", "Pd", "Pd", "Pd", "Y", "Y", "Y", "Y", "Pd", "Pd", "Pd", "Pd", "Pd", "Pd", "Pd", "Pd", "Pd", "Pd", "Pd", "Pd", "Y", "Y", "Y", "Y", "Pd", "Pd", "Pd", "Pd"], "cartesian_positions_angstrom": [[5.782, 5.252, -15.984], [1.915, 5.252, -15.984], [5.783, 2.434, -16.004], [1.914, 2.434, -16.004], [5.765, 11.174, -15.779], [5.767, 8.094, -15.773], [1.932, 11.174, -15.779], [1.93, 8.094, -15.773], [7.695, 9.631, -14.42], [3.848, 9.632, -14.249], [3.849, 1.365, -14.321], [3.849, 6.363, -14.325], [7.695, 1.412, -14.256], [7.695, 6.299, -14.257], [5.926, 3.85, -13.563], [1.772, 3.851, -13.564], [5.862, 11.023, -12.991], [5.862, 8.231, -12.986], [1.834, 11.023, -12.991], [1.834, 8.23, -12.986], [3.849, 3.854, -12.294], [7.696, 3.844, -11.934], [3.848, 11.354, -11.793], [3.848, 7.892, -11.789], [2.395, 5.887, -11.574], [2.395, 1.822, -11.572], [5.302, 5.887, -11.573], [5.303, 1.821, -11.57], [7.694, 7.697, -11.575], [7.695, 11.535, -11.577], [7.694, 5.68, -10.372], [7.694, 2.012, -10.372], [0.001, 9.618, -10.208], [3.847, 9.623, -10.187], [3.847, 2.682, -9.857], [3.848, 5.017, -9.86], [5.839, 5.744, -8.856], [1.856, 1.95, -8.856], [5.838, 1.95, -8.856], [1.856, 5.744, -8.856], [5.774, 9.618, -8.849], [1.92, 9.618, -8.849], [5.77, 7.687, -7.51], [1.924, 7.687, -7.51], [5.77, 0.008, -7.509], [1.924, 0.009, -7.509], [5.835, 3.847, -7.452], [1.859, 3.847, -7.453], [3.846, 0.01, -6.135], [3.847, 3.846, -6.148], [3.846, 7.683, -6.136], [0.0, 0.006, -6.135], [0.001, 3.846, -6.06], [0.0, 7.688, -6.136], [3.846, 1.923, -4.76], [3.846, 5.77, -4.76], [3.846, 9.616, -4.76], [0.0, 1.923, -4.76], [0.0, 5.77, -4.76], [0.0, 9.616, -4.76], [5.77, 9.616, -3.4], [5.77, 1.923, -3.4], [5.77, 5.77, -3.4], [1.923, 9.616, -3.4], [1.923, 1.923, -3.4], [1.923, 5.77, -3.4], [5.77, 11.539, -2.04], [5.77, 3.846, -2.04], [5.77, 7.693, -2.04], [1.923, 11.539, -2.04], [1.923, 3.846, -2.04], [1.923, 7.693, -2.04], [0.0, 7.693, -0.68], [0.0, 0.0, -0.68], [0.0, 3.846, -0.68], [3.846, 7.693, -0.68], [3.846, 0.0, -0.68], [3.846, 3.846, -0.68], [0.0, 9.616, 0.68], [0.0, 1.923, 0.68], [0.0, 5.77, 0.68], [3.846, 9.616, 0.68], [3.846, 1.923, 0.68], [3.846, 5.77, 0.68], [1.923, 5.77, 2.04], [1.923, 9.616, 2.04], [1.923, 1.923, 2.04], [5.77, 5.77, 2.04], [5.77, 9.616, 2.04], [5.77, 1.923, 2.04], [1.923, 7.693, 3.4], [1.923, 11.539, 3.4], [1.923, 3.846, 3.4], [5.77, 7.693, 3.4], [5.77, 11.539, 3.4], [5.77, 3.846, 3.4], [3.846, 3.846, 4.76], [3.846, 7.693, 4.76], [3.846, 0.0, 4.76], [0.0, 3.846, 4.76], [0.0, 7.693, 4.76], [0.0, 0.0, 4.76], [3.845, 5.78, 6.136], [3.845, 9.616, 6.149], [3.845, 1.913, 6.136], [7.692, 5.775, 6.136], [7.691, 9.616, 6.061], [7.692, 1.917, 6.136], [1.857, 9.613, 7.454], [5.832, 9.613, 7.455], [1.922, 1.913, 7.511], [1.922, 5.774, 7.511], [5.768, 1.913, 7.511], [5.768, 5.774, 7.511], [1.918, 3.844, 8.85], [5.771, 3.843, 8.851], [1.852, 7.716, 8.858], [5.836, 7.716, 8.858], [1.853, 11.51, 8.858], [5.835, 11.511, 8.859], [3.844, 10.777, 9.857], [3.843, 8.442, 9.861], [3.844, 3.835, 10.188], [-0.002, 3.843, 10.21], [7.691, 7.782, 10.374], [7.691, 11.451, 10.374], [7.691, 5.764, 11.575], [7.691, 1.926, 11.579], [5.299, 7.57, 11.57], [5.298, 0.097, 11.569], [2.391, 0.098, 11.571], [2.392, 7.57, 11.573], [3.844, 2.105, 11.794], [3.844, 5.566, 11.791], [7.692, 9.617, 11.936], [3.844, 9.604, 12.295], [1.83, 2.434, 12.993], [1.829, 5.227, 12.986], [5.858, 2.434, 12.993], [5.859, 5.227, 12.986], [5.92, 9.608, 13.564], [1.768, 9.608, 13.565], [-0.002, 7.161, 14.256], [-0.002, 0.507, 14.257], [3.844, 0.552, 14.322], [3.844, 7.092, 14.326], [3.844, 3.826, 14.25], [7.691, 3.826, 14.422], [5.76, 2.282, 15.782], [1.924, 5.363, 15.774], [1.928, 2.282, 15.782], [5.763, 5.363, 15.774], [5.777, 8.205, 15.985], [1.911, 8.204, 15.985], [5.778, 11.022, 16.005], [1.91, 11.022, 16.006], [3.844, 9.624, 17.461], [3.844, 3.806, 17.242], [7.69, 9.624, 17.482], [7.69, 3.802, 17.3], [3.844, 0.948, 17.415], [3.844, 6.712, 17.349], [7.69, 0.956, 17.405], [7.69, 6.701, 17.335], [5.766, 8.153, 18.897], [5.755, 2.383, 18.898], [1.922, 8.153, 18.897], [1.933, 2.383, 18.898], [5.759, 11.065, 18.984], [5.759, 5.24, 18.811], [1.929, 11.065, 18.984], [1.929, 5.24, 18.811], [3.844, 6.683, 20.333], [3.844, 0.961, 20.551], [7.69, 6.682, 20.311], [7.69, 0.965, 20.495], [3.844, 9.594, 20.445], [3.844, 3.819, 20.38], [7.69, 9.605, 20.459], [7.69, 3.811, 20.39]]}}, {"contact_face": "(110)", "contact_strains_percent": [-0.4, -6.1], "area_angstrom2": 88.8, "formula": "Pd56Si114Y16", "electron_barrier_eV": 0.49, "hole_barrier_eV": 0.63, "interface_energy_J_per_m2": -0.06, "k_mesh": [6, 2, 1], "largest_force_eV_per_angstrom": 0.059, "relaxation_settled": true, "thickest_mixed_layer_angstrom": 4.2, "contact_atoms": 72, "contact_atoms_over_3.6_angstrom_from_the_semiconductors": 27, "structure_from_the_learned_potential": {"lattice_angstrom": [[3.846, 3.846, 0.0], [-11.539, 11.539, 0.0], [-3.313, 2.454, 38.478]], "species": ["Pd", "Pd", "Pd", "Pd", "Pd", "Pd", "Pd", "Pd", "Y", "Y", "Pd", "Y", "Y", "Si", "Si", "Pd", "Si", "Pd", "Pd", "Pd", "Si", "Pd", "Pd", "Pd", "Si", "Pd", "Pd", "Si", "Pd", "Pd", "Pd", "Si", "Si", "Si", "Si", "Si", "Si", "Si", "Si", "Si", "Si", "Si", "Si", "Si", "Si", "Si", "Si", "Si", "Si", "Si", "Si", "Si", "Si", "Si", "Si", "Si", "Si", "Si", "Si", "Si", "Si", "Si", "Si", "Si", "Si", "Si", "Si", "Si", "Si", "Si", "Si", "Si", "Si", "Si", "Si", "Si", "Si", "Si", "Si", "Si", "Si", "Si", "Si", "Si", "Si", "Si", "Si", "Si", "Si", "Si", "Si", "Si", "Si", "Si", "Si", "Si", "Si", "Si", "Si", "Si", "Si", "Si", "Si", "Si", "Si", "Si", "Si", "Si", "Si", "Si", "Si", "Si", "Si", "Si", "Si", "Si", "Si", "Si", "Si", "Si", "Si", "Si", "Si", "Si", "Si", "Si", "Si", "Pd", "Si", "Si", "Si", "Si", "Si", "Si", "Pd", "Si", "Pd", "Pd", "Pd", "Si", "Pd", "Si", "Pd", "Pd", "Pd", "Si", "Si", "Si", "Y", "Y", "Pd", "Pd", "Y", "Y", "Pd", "Pd", "Pd", "Pd", "Pd", "Pd", "Pd", "Pd", "Y", "Pd", "Y", "Pd", "Y", "Pd", "Y", "Pd", "Pd", "Pd", "Pd", "Pd", "Pd", "Pd", "Pd", "Pd", "Y", "Pd", "Y", "Pd", "Y", "Pd", "Y", "Pd"], "cartesian_positions_angstrom": [[3.325, 4.228, -15.834], [-5.286, 12.988, -15.785], [-1.453, 5.306, -15.745], [-7.182, 11.098, -15.75], [0.42, 7.186, -15.724], [1.51, 2.335, -15.644], [-2.426, 10.067, -15.694], [-4.295, 8.163, -15.686], [-4.878, 10.556, -14.222], [-7.431, 13.601, -14.069], [-3.941, 5.796, -14.12], [-1.913, 7.609, -14.084], [0.893, 4.752, -13.964], [0.188, 1.424, -13.896], [-2.207, 4.128, -13.818], [-9.225, 11.528, -13.917], [-5.671, 7.598, -13.723], [-7.465, 9.25, -13.611], [-1.076, 2.743, -12.281], [1.822, 2.216, -12.282], [-7.768, 11.153, -12.019], [-3.892, 7.637, -11.877], [-3.772, 3.931, -11.875], [-1.704, 5.639, -11.856], [3.197, 4.165, -11.817], [-5.852, 12.525, -11.764], [-2.066, 9.718, -11.945], [-7.469, 7.686, -11.611], [-5.71, 9.746, -11.475], [0.908, 4.418, -10.987], [-10.007, 11.356, -10.961], [-7.814, 13.402, -10.491], [-3.828, 5.777, -10.352], [0.112, 2.143, -10.189], [-7.788, 9.557, -10.126], [-3.721, 9.293, -10.181], [-0.097, 6.304, -10.097], [-1.893, 1.917, -8.919], [-5.914, 13.45, -8.877], [-5.681, 5.747, -8.838], [-1.988, 5.823, -8.835], [-9.54, 13.442, -8.84], [-5.742, 9.612, -8.857], [-1.914, 3.855, -7.522], [-5.778, 7.684, -7.501], [-9.62, 11.518, -7.477], [1.957, 3.865, -7.497], [-5.785, 11.53, -7.499], [-1.935, 7.706, -7.438], [-7.703, 7.698, -6.135], [-7.695, 11.524, -6.121], [-3.828, 3.841, -6.126], [-3.868, 7.703, -6.112], [-11.533, 11.548, -6.112], [0.013, 3.845, -6.145], [-7.693, 9.616, -4.76], [-7.693, 13.462, -4.76], [-3.846, 5.77, -4.76], [-3.846, 9.616, -4.76], [0.0, 1.923, -4.76], [0.0, 5.77, -4.76], [-5.77, 5.77, -3.4], [-5.77, 9.616, -3.4], [-1.923, 1.923, -3.4], [-1.923, 5.77, -3.4], [-9.616, 9.616, -3.4], [-9.616, 13.462, -3.4], [-5.77, 7.693, -2.04], [-5.77, 11.539, -2.04], [-1.923, 3.846, -2.04], [-1.923, 7.693, -2.04], [-9.616, 11.539, -2.04], [1.923, 3.846, -2.04], [-3.846, 3.846, -0.68], [-3.846, 7.693, -0.68], [-11.539, 11.539, -0.68], [0.0, 3.846, -0.68], [-7.693, 7.693, -0.68], [-7.693, 11.539, -0.68], [-3.846, 5.77, 0.68], [-3.846, 9.616, 0.68], [0.0, 1.923, 0.68], [0.0, 5.77, 0.68], [-7.693, 9.616, 0.68], [-7.693, 13.462, 0.68], [-1.923, 1.923, 2.04], [-1.923, 5.77, 2.04], [-9.616, 9.616, 2.04], [-9.616, 13.462, 2.04], [-5.77, 5.77, 2.04], [-5.77, 9.616, 2.04], [-1.923, 3.846, 3.4], [-1.923, 7.693, 3.4], [-9.616, 11.539, 3.4], [1.923, 3.846, 3.4], [-5.77, 7.693, 3.4], [-5.77, 11.539, 3.4], [-11.539, 11.539, 4.76], [0.0, 3.846, 4.76], [-7.693, 7.693, 4.76], [-7.693, 11.539, 4.76], [-3.846, 3.846, 4.76], [-3.846, 7.693, 4.76], [-0.037, 1.936, 6.13], [0.006, 5.766, 6.14], [-7.696, 9.606, 6.114], [-7.713, 13.475, 6.102], [-3.84, 5.758, 6.147], [-3.814, 9.61, 6.106], [-5.743, 9.573, 7.427], [-9.642, 9.648, 7.451], [1.9, 2.021, 7.448], [-1.904, 5.718, 7.516], [-1.923, 9.557, 7.519], [-1.94, 1.934, 7.551], [-5.82, 11.511, 8.755], [-9.692, 11.628, 8.731], [-5.712, 7.677, 8.846], [-1.894, 7.612, 8.892], [-1.903, 3.838, 8.96], [1.896, 3.867, 8.939], [-3.884, 11.59, 10.086], [-7.822, 11.692, 10.1], [-3.801, 7.504, 10.263], [0.043, 0.123, 10.2], [0.005, 7.611, 10.319], [0.015, 3.796, 10.395], [-6.348, 9.81, 10.738], [-8.775, 9.745, 11.298], [-3.954, 9.613, 11.322], [-7.327, 13.551, 11.446], [-4.244, 5.535, 11.838], [0.072, 1.867, 11.795], [-0.019, 5.711, 11.777], [-2.608, 3.738, 12.789], [-7.091, 8.42, 12.576], [-7.88, 11.525, 12.775], [-3.669, 7.626, 12.874], [2.02, 4.85, 12.955], [-9.282, 13.772, 12.91], [-6.245, 6.233, 13.048], [-1.94, 5.989, 13.107], [-5.308, 9.923, 13.396], [-5.468, 12.929, 13.55], [-0.25, 5.134, 14.606], [-6.569, 11.252, 14.916], [-3.859, 8.892, 14.981], [1.535, 3.437, 14.956], [-10.643, 11.532, 14.415], [-4.242, 5.172, 15.061], [-8.226, 12.993, 15.155], [-2.284, 7.081, 15.288], [-1.471, 2.593, 15.309], [-7.099, 8.174, 15.42], [-5.791, 12.679, 16.669], [-4.683, 7.656, 16.878], [1.005, 1.892, 16.751], [0.022, 6.82, 16.885], [3.018, 3.871, 16.786], [-2.713, 9.632, 16.91], [-1.928, 4.869, 16.915], [-7.745, 10.622, 16.828], [-5.272, 10.176, 18.202], [-7.172, 8.219, 18.268], [-8.118, 13.019, 18.315], [-10.05, 11.109, 18.286], [0.544, 4.352, 18.188], [-1.376, 2.426, 18.268], [-2.329, 7.224, 18.453], [-4.252, 5.307, 18.365], [-4.78, 7.741, 19.8], [-2.855, 9.655, 19.814], [-7.645, 10.622, 19.789], [-5.722, 12.55, 19.753], [1.028, 1.963, 19.753], [2.947, 3.881, 19.758], [-1.84, 4.824, 19.859], [0.091, 6.744, 19.8], [-7.19, 8.217, 21.238], [-5.267, 10.148, 21.267], [-10.036, 11.109, 21.3], [-8.101, 13.017, 21.305], [-1.351, 2.426, 21.267], [0.575, 4.338, 21.253], [-4.276, 5.306, 21.338], [-2.379, 7.235, 21.417]]}, "structure_relaxed_in_r2scan": {"lattice_angstrom": [[3.846, 3.846, 0.0], [-11.539, 11.539, 0.0], [-3.327, 2.508, 38.447]], "species": ["Pd", "Pd", "Pd", "Pd", "Pd", "Pd", "Pd", "Pd", "Y", "Y", "Pd", "Y", "Y", "Si", "Si", "Pd", "Si", "Pd", "Pd", "Pd", "Si", "Pd", "Pd", "Pd", "Si", "Pd", "Pd", "Si", "Pd", "Pd", "Pd", "Si", "Si", "Si", "Si", "Si", "Si", "Si", "Si", "Si", "Si", "Si", "Si", "Si", "Si", "Si", "Si", "Si", "Si", "Si", "Si", "Si", "Si", "Si", "Si", "Si", "Si", "Si", "Si", "Si", "Si", "Si", "Si", "Si", "Si", "Si", "Si", "Si", "Si", "Si", "Si", "Si", "Si", "Si", "Si", "Si", "Si", "Si", "Si", "Si", "Si", "Si", "Si", "Si", "Si", "Si", "Si", "Si", "Si", "Si", "Si", "Si", "Si", "Si", "Si", "Si", "Si", "Si", "Si", "Si", "Si", "Si", "Si", "Si", "Si", "Si", "Si", "Si", "Si", "Si", "Si", "Si", "Si", "Si", "Si", "Si", "Si", "Si", "Si", "Si", "Si", "Si", "Si", "Si", "Si", "Si", "Si", "Pd", "Si", "Si", "Si", "Si", "Si", "Si", "Pd", "Si", "Pd", "Pd", "Pd", "Si", "Pd", "Si", "Pd", "Pd", "Pd", "Si", "Si", "Si", "Y", "Y", "Pd", "Pd", "Y", "Y", "Pd", "Pd", "Pd", "Pd", "Pd", "Pd", "Pd", "Pd", "Y", "Pd", "Y", "Pd", "Y", "Pd", "Y", "Pd", "Pd", "Pd", "Pd", "Pd", "Pd", "Pd", "Pd", "Pd", "Y", "Pd", "Y", "Pd", "Y", "Pd", "Y", "Pd"], "cartesian_positions_angstrom": [[3.314, 4.182, -15.828], [-5.298, 12.934, -15.728], [-1.444, 5.23, -15.734], [-7.214, 11.036, -15.693], [0.428, 7.12, -15.728], [1.48, 2.28, -15.665], [-2.434, 10.004, -15.668], [-4.311, 8.098, -15.682], [-4.88, 10.482, -14.192], [-7.502, 13.512, -14.091], [-3.932, 5.728, -14.116], [-1.906, 7.532, -14.076], [0.926, 4.677, -13.975], [0.226, 1.358, -13.886], [-2.215, 4.047, -13.828], [-9.284, 11.437, -13.88], [-5.657, 7.54, -13.736], [-7.447, 9.169, -13.615], [-1.043, 2.687, -12.314], [1.889, 2.133, -12.216], [-7.746, 11.078, -12.067], [-3.902, 7.524, -11.838], [-3.754, 3.869, -11.87], [-1.681, 5.581, -11.888], [3.276, 4.124, -11.789], [-5.864, 12.399, -11.7], [-2.111, 9.633, -12.043], [-7.461, 7.629, -11.594], [-5.785, 9.568, -11.42], [0.92, 4.375, -11.051], [-9.905, 11.23, -10.945], [-7.796, 13.367, -10.485], [-3.816, 5.665, -10.31], [0.066, 2.138, -10.169], [-7.832, 9.52, -10.104], [-3.701, 9.28, -10.218], [-0.089, 6.241, -10.085], [-1.912, 1.924, -8.878], [-5.925, 13.453, -8.826], [-5.69, 5.73, -8.839], [-1.98, 5.777, -8.822], [-9.548, 13.438, -8.849], [-5.725, 9.611, -8.879], [-1.917, 3.838, -7.48], [-5.784, 7.682, -7.521], [-9.622, 11.534, -7.456], [1.957, 3.852, -7.496], [-5.793, 11.509, -7.497], [-1.946, 7.683, -7.446], [-7.701, 7.699, -6.142], [-7.695, 11.521, -6.114], [-3.843, 3.842, -6.119], [-3.876, 7.705, -6.117], [-11.542, 11.55, -6.106], [0.017, 3.844, -6.132], [-7.693, 9.616, -4.76], [-7.693, 13.462, -4.76], [-3.846, 5.77, -4.76], [-3.846, 9.616, -4.76], [0.0, 1.923, -4.76], [0.0, 5.77, -4.76], [-5.77, 5.77, -3.4], [-5.77, 9.616, -3.4], [-1.923, 1.923, -3.4], [-1.923, 5.77, -3.4], [-9.616, 9.616, -3.4], [-9.616, 13.462, -3.4], [-5.77, 7.693, -2.04], [-5.77, 11.539, -2.04], [-1.923, 3.846, -2.04], [-1.923, 7.693, -2.04], [-9.616, 11.539, -2.04], [1.923, 3.846, -2.04], [-3.846, 3.846, -0.68], [-3.846, 7.693, -0.68], [-11.539, 11.539, -0.68], [0.0, 3.846, -0.68], [-7.693, 7.693, -0.68], [-7.693, 11.539, -0.68], [-3.846, 5.77, 0.68], [-3.846, 9.616, 0.68], [0.0, 1.923, 0.68], [0.0, 5.77, 0.68], [-7.693, 9.616, 0.68], [-7.693, 13.462, 0.68], [-1.923, 1.923, 2.04], [-1.923, 5.77, 2.04], [-9.616, 9.616, 2.04], [-9.616, 13.462, 2.04], [-5.77, 5.77, 2.04], [-5.77, 9.616, 2.04], [-1.923, 3.846, 3.4], [-1.923, 7.693, 3.4], [-9.616, 11.539, 3.4], [1.923, 3.846, 3.4], [-5.77, 7.693, 3.4], [-5.77, 11.539, 3.4], [-11.539, 11.539, 4.76], [0.0, 3.846, 4.76], [-7.693, 7.693, 4.76], [-7.693, 11.539, 4.76], [-3.846, 3.846, 4.76], [-3.846, 7.693, 4.76], [-0.036, 1.938, 6.128], [0.003, 5.769, 6.132], [-7.681, 9.606, 6.126], [-7.708, 13.476, 6.099], [-3.835, 5.755, 6.139], [-3.812, 9.61, 6.106], [-5.721, 9.583, 7.454], [-9.638, 9.637, 7.451], [1.907, 2.026, 7.444], [-1.908, 5.726, 7.512], [-1.913, 9.551, 7.506], [-1.947, 1.95, 7.534], [-5.813, 11.525, 8.789], [-9.693, 11.625, 8.715], [-5.701, 7.655, 8.833], [-1.91, 7.617, 8.896], [-1.908, 3.845, 8.949], [1.867, 3.889, 8.916], [-3.851, 11.587, 10.081], [-7.836, 11.676, 10.098], [-3.811, 7.526, 10.268], [0.018, 0.209, 10.154], [-0.007, 7.619, 10.3], [-0.002, 3.819, 10.39], [-6.499, 9.783, 10.824], [-8.874, 9.833, 11.478], [-4.051, 9.623, 11.302], [-7.381, 13.602, 11.304], [-4.22, 5.498, 11.851], [0.076, 1.914, 11.806], [-0.03, 5.715, 11.794], [-2.544, 3.703, 12.682], [-7.119, 8.373, 12.624], [-7.884, 11.627, 12.767], [-3.732, 7.594, 12.84], [2.045, 4.824, 12.95], [-9.242, 13.83, 12.907], [-6.257, 6.162, 13.026], [-1.949, 5.956, 13.112], [-5.306, 9.928, 13.426], [-5.467, 12.925, 13.694], [-0.2, 5.128, 14.608], [-6.635, 11.203, 14.951], [-3.896, 8.845, 14.995], [1.55, 3.412, 14.97], [-10.61, 11.588, 14.397], [-4.214, 5.186, 15.061], [-8.184, 13.06, 15.18], [-2.262, 7.105, 15.222], [-1.477, 2.61, 15.279], [-7.138, 8.157, 15.436], [-5.824, 12.606, 16.721], [-4.739, 7.638, 16.873], [1.0, 1.913, 16.75], [0.009, 6.816, 16.844], [2.992, 3.894, 16.784], [-2.76, 9.602, 16.896], [-1.922, 4.878, 16.855], [-7.802, 10.59, 16.852], [-5.315, 10.148, 18.231], [-7.213, 8.192, 18.288], [-8.146, 13.016, 18.333], [-10.09, 11.111, 18.286], [0.539, 4.359, 18.191], [-1.386, 2.442, 18.246], [-2.351, 7.215, 18.428], [-4.267, 5.294, 18.322], [-4.802, 7.728, 19.791], [-2.877, 9.644, 19.794], [-7.681, 10.617, 19.795], [-5.756, 12.543, 19.763], [1.0, 1.963, 19.754], [2.914, 3.881, 19.754], [-1.847, 4.823, 19.826], [0.084, 6.741, 19.771], [-7.213, 8.206, 21.219], [-5.294, 10.141, 21.256], [-10.078, 11.104, 21.282], [-8.147, 13.014, 21.314], [-1.364, 2.424, 21.232], [0.558, 4.34, 21.247], [-4.292, 5.301, 21.272], [-2.393, 7.229, 21.381]]}}], "notes_on_the_results": {"notes": ["the chemical potentials given are in the middle of the range that the two crystals allow; the search could add or remove atoms at those, as if from a reservoir, and the interface energy includes what that gained; had the two crystals been their only source, with pure elements left over, the same cells would give about 0.4 J/m², or less if those elements reacted in turn", "in 2 of its 3 cells the two crystals have mixed, so the interface isn't abrupt: the barrier there is that of the mixed layer found, and not of the contact's own crystal and face, and the interface energy includes the heat of that reaction, as far as this thin cell and short search let it go"]}, "run_times": ["structure search with the learned potential PET-MAD, 6 runs (120 to 186 atoms): 703 to 1,192 s each on 16 vCPUs (AMD EPYC).", "r²SCAN relaxation in our DFT code, 3 runs (153 to 186 atoms): 111 to 750 s each on 16 vCPUs (AMD EPYC).", "r²SCAN single point in our DFT code (153 atoms): 632 s on 16 vCPUs (AMD EPYC).", "r²SCAN single point in our DFT code, 2 runs (180 to 186 atoms): 179 to 265 s each on 16 vCPUs (AMD EPYC)."]}